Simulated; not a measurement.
{"formula": "Rb2SeI4", "space_group": "I4/mmm", "property": "effective masses", "method": {"name": "r²SCAN+rVV10 without spin–orbit coupling or phonons, as the bare bands' conductivity masses, averaged over each edge's carriers at 300 K", "program": "The DFT code and BoltzTraP2 26.3.1", "known_error": "We have no test on bands as narrow as its holes', whose masses depend strongly on the functional, and whose real carriers often hop as small polarons, while in our tests the electrons' masses of 12 semiconductors were 8% off HSE06's."}, "notes": ["A carrier's mass is the harmonic mean over directions.", "The distance to the next band is the least at one k-point, among the states within 0.1 eV of the edge.", "Spin–orbit coupling on its heavy atoms can change the masses markedly.", "Coordinates of k are in the reciprocal axes of the conventional cell.", "The remaining notes are on the crystal's structure and ground state.", "The gap of a halide in r²SCAN+rVV10 is typically 25 to 35% too narrow, by our tests."], "values": {"electron_mass_mₑ": 0.51, "electron_masses_by_direction_mₑ": {"in the ab plane": 0.34, "along c": 48}, "electron_density_of_states_mass_mₑ": 2.7, "effective_density_of_conduction_states_at_300_K_per_cm3": 1.1e+20, "conduction_bottom_at": "near k = (0.5, 0, 0)", "distance_to_the_next_conduction_band_eV": 0.93, "hole_mass_mₑ": 4.7, "hole_masses_by_direction_mₑ": {"in the ab plane": 3.3, "along c": 27}, "hole_density_of_states_mass_mₑ": 7.4, "effective_density_of_valence_states_at_300_K_per_cm3": 5.1e+20, "valence_top_at": "zone-boundary point k = (0.5, 0.5, 0)", "distance_to_the_next_valence_band_eV": 0.36}, "structure": {"cell": {"a": 8.162, "c": 9.408}, "sites": [["Rb", "4d", 0, 0.5, 0.25], ["Se", "2a", 0, 0, 0], ["I", "8h", 0.2448, 0.2448, 0]], "relaxed_in": "r²SCAN+rVV10", "starting_structure": "a calculated one from the Alexandria database"}, "ground_state": {"method": "r²SCAN+rVV10", "program": "dft", "energy_above_hull_meV_per_atom": 44, "magnetic_order": "none"}, "run_times": {"this_property": ["r²SCAN+rVV10 single point with band energies (7 atoms, 3×3×3 k-mesh, bands at 27 k-points): 13 s on 4 vCPUs (Intel Xeon).", "r²SCAN+rVV10 single point with band energies, 5 runs (7 atoms, 3×3×3 k-mesh): from 6 s (bands at 253 k-points) to 20 s (bands at 320 k-points) on 16 vCPUs, summing to 59 s.", "BoltzTraP2, band interpolation and Boltzmann transport (7 atoms, 3 bands, 659 irreducible k-points): 11 s on 4 vCPUs (Intel Xeon).", "Together these used 17 vCPU-minutes."]}}